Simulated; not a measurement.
{"formula": "POF", "space_group": "P2_1", "property": "piezoelectric response", "method": {"name": "r²SCAN+rVV10, from the Berry phases and stresses of strained cells, the Born charges and the vibrations at Γ, at 0 K, with the response to a field in r²SCAN", "program": "dft", "known_error": "In our tests of r²SCAN on three crystals like wurtzite, d₃₃ was 2 to 20% from the measured one, and a soft crystal's coefficients, or those whose electrons' and atoms' parts largely cancel, can be much further off."}, "notes": ["The coefficients are the independent ones of one domain, in Voigt's notation, with x along a and y in the plane of a and b. e is for a held strain, and d for a free crystal. Both change sign in the inverted crystal.", "The remaining notes are on the crystal's structure and ground state.", "The gap in r²SCAN+rVV10 is typically 20 to 30% too narrow, by our tests."], "caution": "The crystal's structure or ground state is in some doubt; see the notes after the results.", "structure": {"cell": {"a": 4.545, "b": 4.298, "c": 4.873, "beta": 106.96}, "sites": [["P", "2a", 0.0522, 0, 0.2215], ["O", "2a", 0.1312, 0.7855, 0.9685], ["F", "2a", 0.3848, 0.1521, 0.323]], "relaxed_in": "r²SCAN+rVV10", "starting_structure": "a calculated one from the Alexandria database"}, "values": {"largest_longitudinal_e_C_per_m2": 0.14, "largest_longitudinal_d_pC_per_N": 12.0, "largest_shear_d_pC_per_N": 25.8, "size_of_hydrostatic_d_pC_per_N": 0.4, "largest_longitudinal_g_mV_m_per_N": 285, "largest_thickness_coupling_k2_percent": 2.5, "largest_shear_thickness_coupling_k2_percent": 7.2, "largest_clamped_film_e31f_C_per_m2": 0.22, "largest_harvesting_figure_GPa": 1.2, "e_C_per_m2": {"e14": 0.09, "e16": -0.01, "e21": 0.03, "e22": 0.06, "e23": -0.08, "e25": 0.07, "e34": -0.05, "e36": 0.15}, "d_pC_per_N": {"d14": 4.9, "d16": -4.4, "d21": 4.8, "d22": 2.3, "d23": -7.6, "d25": 16.2, "d34": -8.0, "d36": 25.7}, "elastic_constants_GPa": {"C11": 22.0, "C12": 0.7, "C13": 4.0, "C22": 48.4, "C23": 11.0, "C33": 21.5, "C44": 23.2, "C55": 6.1, "C66": 7.4, "C15": -3.2, "C25": 2.0, "C35": 2.5, "C46": 5.5}}, "ground_state": {"method": "r²SCAN+rVV10", "program": "dft", "energy_above_hull_meV_per_atom": 127, "magnetic_order": "none"}, "notes_on_the_results": {"notes": ["The longitudinal e is largest in size along (x, y, z) = (−0.52, −0.52, 0.67), at +0.14 C/m². Of that, −0.09 comes from the electrons with the atoms held, and +0.23 from the atoms' shifts, to which the vibration at 583 cm⁻¹ (60% P and 39% O, by kinetic energy) gives +0.36.", "A plate's most nearly longitudinal thickness vibration has a coupling k² of up to 2.5%, with the plate's normal along (x, y, z) = (−0.64, 0.36, 0.68). Along it, the static permittivity with the cell held is 3.9, and the stiffness against stretching is 21 GPa. A shear thickness vibration's k² is up to 7.2%, with the normal along (x, y, z) = (−0.82, 0.00, 0.57). Its motion is along (x, y, z) = (0.00, 1.00, 0.00), with an e of 0.13 C/m² in size and a stiffness at zero field of 7.4 GPa. The static permittivity along that normal is 3.3.", "In a film that its substrate holds in the plane, the transverse coefficient e₃₁,f, which is the charge on its faces for a stretch in the plane, is up to 0.22 C/m² in size, with the film's normal along (x, y, z) = (−0.44, 0.37, 0.82). With that normal, e₃₁,f is +0.22 C/m² for a stretch along (x, y, z) = (0.65, 0.76, 0.00), against −0.02 for one across that. Of the +0.22, −0.24 comes from the electrons with the atoms held, and +0.46 from the atoms' shifts, to which the vibration at 650 cm⁻¹ (51% P and 44% O, by kinetic energy) gives +0.31. The harvesting figure e₃₁,f²/ε is up to 1.2 GPa, with the normal along (x, y, z) = (−0.54, 0.34, 0.77), where e₃₁,f is 0.21 C/m² in size and the film's relative permittivity is 4.2.", "In size, the largest longitudinal d is 12.0 pC/N, along (x, y, z) = (−0.48, 0.56, 0.67). The largest voltage coefficient g of a plate with electrodes on its faces, which is d over the free crystal's permittivity, both along its normal, is 285 mV m/N, along (x, y, z) = (−0.56, 0.50, 0.66). The largest shear coefficient of any cut is 25.8 pC/N in size, with the field along (x, y, z) = (0.06, 0.00, 1.00), and the shear in the plane normal to the field. The hydrostatic coefficient, which is the polarisation that an equal pressure on all sides gives, is 0.4 pC/N in size. For a field along the polar axis, in whichever sense gives the larger result, the least of the three principal strain coefficients is −8.8 pC/N.", "The remaining notes are on the crystal's structure and ground state.", "The crystal's relaxation moved far from the starting structure.", "The crystal's relaxation began in space group P1 with 6 atoms in the primitive cell, and ended within 0.03 Å of the higher symmetry of space group P2_1."]}, "run_times": {"this_property": ["r²SCAN+rVV10 finite-difference Γ-point phonons with their ground state (6 atoms, 96 k-points): 24 s on 16 vCPUs (Intel Xeon).", "r²SCAN DFPT permittivity and Born charges with their ground state (6 atoms, 96 k-points, further k-points of its own for the field's response): 25 s on 4 vCPUs (Intel Xeon).", "r²SCAN+rVV10 single point with Berry-phase polarisation, 9 runs (6 atoms, 180 k-points): 11 to 19 s each on 4 vCPUs (Intel Xeon), summing to 2.1 min.", "Together these used 17 vCPU-minutes."]}}